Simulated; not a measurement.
{"formula": "Ta4Mo2Ga3C3", "space_group": "C2/c", "property": "relaxed structure and formation energy", "method": {"name": "r²SCAN", "program": "dft", "known_error": "On alloys and other crystals with few anions or none in our tests, it missed measured formation enthalpies by 0.05 eV per atom and volumes by 1.5% on average. Its competing phases and elements may have used any of our builds. Put on one zero, their energies agreed within 0.13 meV per atom in nine of ten, but about one magnetic run in fifty ended in another state."}, "notes": ["A learned potential took the relaxation's first steps, and DFT finished it. No distortion of lower symmetry was looked for, except any that an order of spins or orbitals brings, so the crystal may be unstable against one.", "The values with spin–orbit coupling rest on a further run, with no atom moved. All the others leave it out.", "The hull is built from a list of measured and predicted phases of these elements, in the same method. Most of those were relaxed by a learned potential and then loosely by DFT, which in a few left the potential's cell as it was.", "In our tests the cohesive energies of 22 transition metals missed by 0.4 eV per atom on average, and a compound carries its elements' errors in proportion.", "The states at the Fermi level are averaged over about 0.1 eV.", "A label such as Ta1 counts that element's sites, in the structure's order.", "The formation energy is relative to bcc Ta, bcc Mo, α-Ga and graphite.", "Our list of phases has no other structure of this formula, so none was compared."], "values": {"formation_energy_eV_per_atom": -0.432, "energy_above_hull_meV_per_atom": 70, "cohesive_energy_eV_per_atom": 6.64, "band_gap_eV": 0.0, "states_at_fermi_level_per_eV_per_atom": 0.41, "unenhanced_sommerfeld_coefficient_mJ_per_K2_per_mol_of_atoms": 0.96, "density_g_per_cm3": 11.57, "volume_Å3_per_atom": 13.88, "magnetic_order": "none", "formation_energy_with_spin_orbit_eV_per_atom": -0.43, "band_gap_with_spin_orbit_eV": 0.0, "states_at_fermi_level_with_spin_orbit_per_eV_per_atom": 0.41, "dimensions_of_bonding": 3, "is_polar": false, "nearest_neighbours_Å": {"Mo–C": 2.15, "Ta–C": 2.16, "Mo–Ga": 2.73}, "neighbours": {"Ta1 and Ta2": "3 C at 2.16 Å, 3 Ga at 2.80 to 2.81 Å, 4 Mo at 2.96 to 3.14 Å and 5 Ta at 3.03 to 3.13 Å", "Mo": "3 C (2 at 2.15 and 1 at 2.16 Å), 3 Ga (1 at 2.73, 1 at 2.74 and 1 at 2.75 Å), 1 Mo at 2.86 Å and 8 Ta at 2.96 to 3.14 Å", "Ga1 and Ga2": "2 Mo at 2.73 to 2.75 Å, 4 Ta at 2.80 to 2.81 Å and 6 Ga at 2.89 to 3.23 Å [anticuboctahedron]", "C1": "4 Ta at 2.16 Å and 2 Mo at 2.16 Å [CTa₄Mo₂ octahedron, angles 87 to 93°]", "C2": "2 Mo at 2.15 Å and 4 Ta at 2.16 Å [CMo₂Ta₄ octahedron, angles 84 to 94°]"}, "lowest_mixture_of_other_formulas": [{"formula": "Ta4GaC3", "space_group": "P6_3/mmc", "share_of_atoms": 0.667, "formation_energy_eV_per_atom": -0.66, "structure_is_from": "our own calculations"}, {"formula": "MoGa2", "space_group": "Cmcm", "share_of_atoms": 0.2, "formation_energy_eV_per_atom": -0.184, "structure_is_from": "Alexandria"}, {"formula": "Mo3Ga", "space_group": "Pm-3n", "share_of_atoms": 0.133, "formation_energy_eV_per_atom": -0.187, "structure_is_from": "the Materials Project"}], "energy_above_that_mixture_meV_per_atom": 70}, "structure": {"cell": {"a": 9.331, "b": 5.391, "c": 13.606, "beta": 103.26}, "sites": [["Ta", "8f", 0.114, 0.0879, 0.0916], ["Ta", "8f", 0.2216, 0.0808, 0.4085], ["Mo", "8f", 0.0514, 0.4197, 0.9138], ["Ga", "4e", 0, 0.8945, 0.25], ["Ga", "8f", 0.1554, 0.4279, 0.2512], ["C", "4c", 0.25, 0.25, 0], ["C", "8f", 0.0857, 0.2428, 0.5001]], "relaxed_in": "r²SCAN", "before_relaxation": {"source": "a calculated one from the Open Quantum Materials Database", "space_group": "C2/c", "cell": {"a": 9.364, "b": 5.411, "c": 13.731, "beta": 103.18}, "sites": [["Ta", "8f", 0.114, 0.0873, 0.091], ["Ta", "8f", 0.2215, 0.0808, 0.4091], ["Mo", "8f", 0.0517, 0.4197, 0.9139], ["Ga", "4e", 0, 0.8953, 0.25], ["Ga", "8f", 0.157, 0.4254, 0.251], ["C", "4c", 0.25, 0.25, 0], ["C", "8f", 0.0853, 0.2441, 0.5]]}}, "notes_on_the_results": {"notes": ["Through its 3 C, each Ta shares edges with 2 Ta and 1 Mo, and corners with 5 Ta (Ta–C–Ta 91 to 180°) and 4 Mo. Through its 3 C, Mo shares edges with 2 Ta and 1 Mo, and corners with 8 Ta and 1 Mo (Mo–C–Mo 180°). That count leaves out Ga.", "No lower state came from starting with parallel or opposed spins."]}, "run_times": {"relaxation_and_ground_state": ["The learned potential PET-MAD, first guess at the structure, which DFT may not use (24 atoms): 12 s on 4 vCPUs (Intel Xeon).", "r²SCAN single point, 13 runs: from 10 s (24 atoms, 36 k-points, spin-polarised) to 99 s (48 atoms, 48 k-points, spin-polarised, light settings) on 16 vCPUs (Intel Xeon), summing to 8.8 min.", "r²SCAN relaxation, 2 runs (24 atoms): 41 s (120 k-points, 6 steps) and 53 s (300 k-points, 5 steps) on 16 vCPUs (Intel Xeon).", "r²SCAN single point with band energies (24 atoms, 144 k-points, bands at 215 k-points): 53 s on 16 vCPUs (Intel Xeon).", "r²SCAN single point with density of states (24 atoms, 64 k-points, 512-point k-mesh for the density of states): 43 s on 16 vCPUs (Intel Xeon).", "r²SCAN+SOC single point with density of states (24 atoms, 64 k-points, 512-point k-mesh for the density of states): 78 s on 16 vCPUs (Intel Xeon).", "Together these used 3.5 vCPU-hours."]}}